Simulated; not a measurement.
{"formula": "C14H8Cl2N2O", "space_group": "P-1", "property": "refractive index and optical absorption", "method": {"name": "r²SCAN+rVV10 by independent particles, moved to HSE06's gap, without excitons, local fields, phonons or spin–orbit coupling", "program": "dft", "known_error": "In our tests on three crystals of molecules or rare-gas atoms the refractive index was 6 to 9% too high, partly because their relaxed cells are denser than the measured ones."}, "notes": ["Local fields, which are strong in a molecule or a molecular ion, would lower the index most along its bonds, and can halve the birefringence, though they hardly changed a carbonate's.", "The onsets rest on HSE06's gap, which is too narrow in such crystals, and leave out excitons, which lower a real edge and so take back much of that error, or reverse it. In our two tests, that gap lay 0.3 and 0.4 eV above the measured edge of absorption.", "Coordinates of k are in the reciprocal axes of the conventional cell.", "The remaining notes are on the crystal's structure and ground state.", "In a crystal of molecules, the gap in r²SCAN+rVV10 was typically 35 to 45% narrower than by G₀W₀ in our tests."], "values": {"refractive_index_at_long_wavelengths": 1.89, "electronic_permittivity": 3.57, "refractive_index_at_589_nm": 1.96, "refractive_index_at_589_nm_by_polarisation": {"at 27° from a": 1.55, "at 13° from b": 2.05, "at 16° from c": 2.22}, "birefringence_at_long_wavelengths": 0.577, "birefringence_at_589_nm": 0.667, "abbe_number": 17, "onset_of_direct_absorption_at_1_per_μm_eV": 4.14, "onset_above_band_gap_eV": 0.17, "onset_of_direct_absorption_at_10_per_μm_eV": 4.17, "direct_absorption_at_589_nm_per_μm": 0, "efficiency_of_an_ideal_solar_cell_0.5_μm_thick_by_direct_absorption_percent": 0.0}, "structure": {"cell": {"a": 3.742, "b": 10.885, "c": 14.518, "alpha": 99.04, "beta": 91.76, "gamma": 99.21}, "sites": [["C", "2i", 0.0084, 0.3176, 0.1904], ["C", "2i", 0.0338, 0.8294, 0.6976], ["C", "2i", 0.0745, 0.7096, 0.7163], ["C", "2i", 0.1078, 0.8667, 0.6125], ["C", "2i", 0.1751, 0.2866, 0.0535], ["C", "2i", 0.1896, 0.6262, 0.6438], ["C", "2i", 0.2241, 0.7815, 0.5431], ["C", "2i", 0.2628, 0.6613, 0.5575], ["C", "2i", 0.3066, 0.2392, 0.9643], ["C", "2i", 0.3484, 0.1125, 0.9468], ["C", "2i", 0.3957, 0.3167, 0.8974], ["C", "2i", 0.4258, 0.859, 0.2026], ["C", "2i", 0.4815, 0.0635, 0.8635], ["C", "2i", 0.4681, 0.7328, 0.1857], ["H", "2i", 0.0574, 0.1061, 0.2471], ["H", "2i", 0.0755, 0.9599, 0.5999], ["H", "2i", 0.2746, 0.0541, 0.9992], ["H", "2i", 0.3128, 0.8968, 0.2668], ["H", "2i", 0.361, 0.4146, 0.9102], ["H", "2i", 0.3541, 0.5963, 0.5025], ["H", "2i", 0.3875, 0.6716, 0.2361], ["H", "2i", 0.5169, 0.9654, 0.8512], ["O", "2i", 0.0901, 0.4029, 0.0686], ["N", "2i", 0.0214, 0.5763, 0.8398], ["N", "2i", 0.1289, 0.2296, 0.1259], ["Cl", "2i", 0.2523, 0.4759, 0.6568], ["Cl", "2i", 0.3315, 0.8257, 0.4365]], "relaxed_in": "r²SCAN+rVV10", "starting_structure": "a measured one from the Crystallography Open Database"}, "ground_state": {"method": "r²SCAN+rVV10", "program": "dft", "energy_above_hull_meV_per_atom": 368, "magnetic_order": "none"}, "notes_on_the_results": {"notes": ["Every transition is moved up by 0.74 eV, which makes the least direct gap 4.14 eV, as in HSE06. The band gap in HSE06 is 3.97 eV, and without phonons nothing is absorbed between the two.", "The transition across r²SCAN+rVV10's least direct gap, at the zone-boundary point k = (−0.5, 0.5, 0.5), is weak: its Kane energy 2|p|²/m is 0.61 eV, as a mean over polarisations. That is summed over the 2 transitions within about 0.03 eV of the lowest. The first transition at that point whose mean Kane energy is 1 eV or more lies 0.62 eV higher. But absorption is strong just above that gap, so the transition across the least direct gap doesn't describe the edge.", "Some polarisation reaches 1 per μm at 4.14 eV, and at 4.30 eV all of them do, a spread of 0.16 eV. The first polarisation lies at 47° from b and the last at 34° from a, 80° apart.", "Up to 11 eV, the mean ε₂, smoothed by 0.1 eV, has peaks of 9.4 at 4.7 eV, 4.1 at 5.8 eV, 1.4 at 6.8 eV and 1.6 at 7.6 eV."]}, "run_times": {"this_property": ["HSE06 single point with band energies (54 atoms, 12 k-points, bands at 5 k-points): 46 s on 32 vCPUs (Intel Xeon).", "r²SCAN+rVV10 single point with independent-particle optics (54 atoms, 32 k-points, 230 bands, k·p interpolation between the k-points): 1.7 min on 16 vCPUs (Intel Xeon).", "r²SCAN+rVV10 single point with independent-particle optics (54 atoms, 32 k-points, 1 k-point for the optics, 77 empty bands): 63 s on 16 vCPUs (Intel Xeon).", "Together these used 69 vCPU-minutes."]}}